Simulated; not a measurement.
{"formula": "BaCu2Se2", "space_group": "Pnma", "property": "point defect", "of": {"defect": "Mg on Cu's site", "site": ["Cu", "4c", 0.0555, 0.25, 0.8885]}, "method": {"name": "r²SCAN supercell at one k-point, searched from several starting structures in PBEsol, corrected for its size, and set against HSE06's band edges", "program": "VASP 6.6.1, with our DFT code for the band edges and the permittivity, and pydefect 0.10.1 for the correction"}, "notes": ["Charges from +1 to −1 were calculated, in a supercell of 60 atoms whose images lie 9.6 Å apart. There, at one mean-value k-point, away from Γ, VASP relaxed eleven defect structures with PBEsol, and then, with r²SCAN, the best at each charge that the defect held. A relaxation stops, often at its first step in the second functional, once it is predicted to gain under 4 meV more in the first or 8 meV in the second, and that gain is counted. One that runs out of steps may have up to 50 meV left. The size correction (after Kumagai and Oba) uses a static permittivity of 15.8 to 17.5 by axis. Of two sites it is on the one that is lowest at a charge of +1, by 0.13 eV in PBEsol. Its other charges were started only there, and on another site its levels may differ.", "Only the nearest neighbours are listed, so longer bonds may be left out.", "The remaining notes are on the crystal's structure and ground state.", "r²SCAN puts Cu's and Ag's filled d levels too high, so such a compound's gap is typically 0.6 to 1.1 eV too narrow, and can close."], "caution": "Some of these results are doubtful; see the notes after them.", "structure": {"cell": {"a": 9.576, "b": 4.198, "c": 10.783}, "sites": [["Ba", "4c", 0.2414, 0.25, 0.1772], ["Cu", "4c", 0.0555, 0.25, 0.8885], ["Cu", "4c", 0.0783, 0.25, 0.4572], ["Se", "4c", 0.341, 0.25, 0.4608], ["Se", "4c", 0.4788, 0.25, 0.8309]], "relaxed_in": "r²SCAN", "starting_structure": "a measured one from the Crystallography Open Database"}, "values": {"host_band_gap_eV": 1.69, "stable_charges": [1, 0], "further_charges_may_be_stable": true, "transition_levels": [{"charges": "+1/0", "above_valence_band_eV": 1.68, "below_conduction_band_eV": 0.01, "kind": "shallow donor"}], "formation_energy_with_fermi_level_at_valence_band_top_eV": {"+1": 0.62, "0": 2.29}, "formation_energy_with_fermi_level_in_mid_gap_eV": 1.46, "growth_for_these_energies": {"favours_the_defect": "most", "chemical_potentials_from_elements_at_0_K_eV": {"Mg": -2.49, "Cu": 0.0}, "in_equilibrium_with": ["elemental Cu", "solid BaSe from the Materials Project", "solid Cu₃Se₂ from the Materials Project", "solid Ba₂MgSe₃ (structure by analogy)"]}}, "ground_state": {"method": "r²SCAN", "program": "our DFT code", "energy_above_hull_meV_per_atom": 1, "magnetic_order": "none"}, "notes_on_the_results": {"notes": ["Aligned by the mean electrostatic potential, HSE06's valence-band top lies 0.58 eV below r²SCAN's, and its conduction-band bottom 0.12 eV above r²SCAN's, whose gap is 0.98 eV with the supercell's settings. Unless it is said below, a deep level stays put while those edges move, so its depth changes by that edge's shift.", "The level (+1/0) is shallow: no deeper state of its electron was found by a search that began in PBEsol, and a hydrogen-like model with a calculated band mass of 0.25 free-electron masses binds it by roughly 0.012 eV.", "At a charge of +1, it has 4 Se at 2.51 to 2.56 Å, where Cu had 4 Se at 2.45 to 2.62 Å.", "At a charge of −1 the extra electrons spread widely from each of the search's usual starting structures that settled in PBEsol, whose conduction band lies too low. So four distorted starting structures were relaxed again at a k-point where that band lies 0.55 eV higher. None gave a settled structure with those electrons localised in the gap. A DX centre isn't ruled out.", "The remaining notes are on the crystal's structure and ground state.", "An estimate puts this formula's other structure higher. It rests on a stored DFT result in our DFT code's r²SCAN+D3, shifted by a fit to the scale of our DFT code's r²SCAN. Only the shift depends on a structure that a learned potential relaxed."], "on_the_method": {"known_error": "Twenty donors' levels were 0.15 eV from measured ones on average, but the seven deeper than 0.1 eV were 0.4 off and the worst 1.4; formation energies were 0.5 eV off for Schottky and Frenkel pairs, nearly all in halides, and a like calculation of neutral oxygen vacancies was 0.8 eV off."}}, "run_times": {"this_property": ["Our DFT code, r²SCAN single point (20 atoms, 24 k-points): 17 s on 4 vCPUs (AMD EPYC).", "Our DFT code, HSE06 single point (20 atoms, 63 k-points): 2.5 min on 32 vCPUs (AMD EPYC).", "Our DFT code, r²SCAN single point with band energies (20 atoms, 63 k-points, bands at 4 k-points): 33 s on 4 vCPUs (AMD EPYC).", "Our DFT code, r²SCAN DFPT Γ-point phonons, permittivity and Born charges with their ground state (20 atoms, 60 k-points, 220-point k-mesh for the density and further k-points of its own for the field's response): 11 min on 16 vCPUs (AMD EPYC).", "pydefect, finite-size charge corrections, 10 runs: 2 to 4 s each on 4 vCPUs (Intel Xeon), summing to 26 s.", "Its runs, timed or not, include those on the perfect crystal, and any on an element, but not those behind its hull of competing phases."]}}